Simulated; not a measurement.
{"formula": "Sn2SeS3", "space_group": "R-3m", "property": "one free layer's structure and bands, and the energy to peel it off the crystal", "method": {"name": "r²SCAN+rVV10, with HSE06 for the gap that is marked so", "program": "dft", "known_error": "In our tests its exfoliation energies lay within the wide scatter of measurements for three crystals and 35% under the one measurement for a fourth, the gaps of 11 monolayers were on average a fifth narrower than tunnelling spectra give on a substrate (which itself narrows them), and the ionisation energies of three dichalcogenides were within 0.15 eV of the usual values on a substrate, so that with the narrow gaps their affinities came out 0.4 to 0.6 eV too large, while wide-gap BN's ionisation energy was 1.5 eV too small. Those tests were all without HSE06."}, "notes": ["The layer's other figures leave out spin–orbit coupling.", "The shortest contact between the crystal's layers is Se–S.", "The layer was relaxed with about 14 Å of vacuum between its images, keeping its symmetry, and wasn't tested for distortions or unstable vibrations. Its cell is converged to about 0.3% by its stress, with any steps made between relaxations in fixed cells.", "The space group and the ground state are the bulk crystal's, as are the sizes of the errors in the later notes, though their warnings about the method hold for the layer too.", "The remaining notes are on the crystal's structure and ground state.", "The gap in r²SCAN+rVV10 is typically 20 to 30% too narrow, by our tests."], "caution": "Some of these results are doubtful; see the notes after them.", "structure": {"free_layer": {"layer_group_in_its_standard_setting": "p-3m1", "cell": {"a": 7.388, "b": 7.388, "gamma": 120.0}, "columns": ["element", "x", "y", "height_Å"], "atoms": [["Sn", 0.0, 0.0, 0.0], ["Sn", 0.0, 0.5, 0.0], ["Sn", 0.5, 0.0, 0.0], ["Sn", 0.5, 0.5, 0.0], ["Se", 0.3333, 0.6667, -1.624], ["Se", 0.6667, 0.3333, 1.624], ["S", 0.3341, 0.1671, -1.45], ["S", 0.8329, 0.1671, -1.45], ["S", 0.8329, 0.6659, -1.45], ["S", 0.1671, 0.3341, 1.45], ["S", 0.1671, 0.8329, 1.45], ["S", 0.6659, 0.8329, 1.45]], "relaxed_in": "r²SCAN+rVV10"}, "bulk_crystal": {"cell": {"a": 7.4, "c": 18.388}, "sites": [["Sn", "3a", 0, 0, 0], ["Sn", "9e", 0.5, 0, 0], ["Se", "6c", 0, 0, 0.2453], ["S", "18h", 0.1662, 0.8338, 0.5879]], "relaxed_in": "r²SCAN+rVV10", "starting_structure": "a calculated one from the Alexandria database"}}, "values": {"exfoliation_energy_meV_per_Å2": 15.4, "exfoliation_energy_meV_per_atom": 61, "exfoliation_energy_from_a_better_stacking_meV_per_Å2": 16.2, "layer_band_gap_eV": 1.59, "layer_gap_is_direct": null, "layer_least_direct_gap_eV": 1.61, "layer_least_direct_gap_at": "Γ", "layer_band_gap_hse06_eV": 2.05, "layer_band_gap_with_spin_orbit_eV": 1.52, "layer_ionisation_energy_eV": 6.81, "layer_electron_affinity_eV": 5.22, "layer_magnetic_order": "none", "layer_thickness_between_outermost_nuclei_Å": 3.25, "layer_strain_when_freed_percent": -0.2, "layer_spacing_in_the_crystal_Å": 6.13, "shortest_contact_between_layers_Å": 3.74}, "ground_state": {"method": "r²SCAN+rVV10", "program": "dft", "energy_above_hull_meV_per_atom": 8, "magnetic_order": "none"}, "notes_on_the_results": {"notes": ["By an estimate from runs of rigid layers, the crystal would gain 0.8 meV/Å² by sliding its layers to another stacking.", "The layer's gap comes out indirect, with its valence top at a point 0.6 of the way from Γ to M and its conduction bottom at Γ, but by under 0.1 eV, too little for the method to settle.", "In HSE06, by the DFT code, at the same positions and without spin–orbit coupling, the layer's gap is 2.05 eV, direct or nearly so. The crystal's gap in HSE06 is 1.63 eV.", "In the DFT code's r²SCAN+rVV10, the layer's gap is 1.52 eV with spin–orbit coupling and 1.59 eV without."]}, "run_times": {"this_property": ["r²SCAN+rVV10 single point, 10 runs (12 atoms): from 7 s to 14 s (both of those: 45 k-points) on 4 vCPUs (AMD EPYC), summing to 1.7 min.", "r²SCAN+rVV10 relaxation in a fixed cell, 3 runs (12 atoms, 9 k-points, cell with vacuum): from 16 s (6 steps) to 17 s (5 steps) on 4 vCPUs, summing to 49 s.", "r²SCAN+rVV10 single point with band energies, 4 runs (12 atoms, 9 k-points, cell with vacuum): from 7 s to 17 s (both of those: bands at 15 k-points) on 16 vCPUs, summing to 44 s.", "HSE06 single point with band energies (12 atoms, 18 k-points, bands at 1 k-point, cell with vacuum): 16 s on 32 vCPUs (AMD EPYC).", "HSE06 single point with band energies (12 atoms, 4×4×4 k-mesh, bands at 1 k-point): 24 s on 16 vCPUs (AMD EPYC).", "r²SCAN+rVV10+SOC single point with band energies (12 atoms, 9 k-points, bands at 10 k-points, cell with vacuum): 16 s on 16 vCPUs (AMD EPYC).", "Together these used 41 vCPU-minutes."]}}